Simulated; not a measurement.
{"formula": "Ce6Mg23P", "space_group": "Fm-3m", "property": "a calculation that gave no result", "of": {"calculation": "magnetocrystalline anisotropy", "settings": {"functional": "r2SCAN", "self-consistent": false}}, "method": {"name": "magnetocrystalline anisotropy, for the crystal as relaxed in r²SCAN", "program": "dft"}, "notes": ["The remaining notes are on the crystal's structure and ground state.", "r²SCAN leaves the 4f electron of trivalent Ce at the Fermi level, which can make an insulator a metal. A partly filled 4f shell has several states in r²SCAN, and a calculation can end in one that is up to 0.1 eV per atom above the lowest.", "r²SCAN can give a metal moments that are too large, or that the real one lacks, and can choose the wrong order."], "caution": "The crystal's structure or ground state is in some doubt; see the notes after the results.", "structure": {"cell": {"a": 14.541}, "sites": [["Ce", "24e", 0.3, 0, 0], ["Mg", "4a", 0, 0, 0], ["Mg", "24d", 0, 0.25, 0.25], ["Mg", "32f", 0.1216, 0.1216, 0.1216], ["Mg", "32f", 0.328, 0.328, 0.328], ["P", "4b", 0.5, 0.5, 0.5]], "relaxed_in": "r²SCAN", "starting_structure": "a measured one from the Crystallography Open Database"}, "ground_state": {"method": "r²SCAN", "program": "dft", "energy_above_hull_meV_per_atom": 0, "magnetic_order": "ferromagnetic", "kind_of_order_is_decided_in_this_method": false}, "notes_on_the_results": {"notes": ["No orbital moments are given, since the spins' response to spin–orbit coupling could not be solved. By its cubic symmetry the crystal has no anisotropy of second order.", "The remaining notes are on the crystal's structure and ground state.", "The magnetic order is undecided, since the lowest states are too close to rank with confidence."]}, "run_times": {"this_calculation": ["r²SCAN single point with force-theorem magnetic anisotropy, stopped by an error (30 atoms, 4×4×4 k-mesh, spin-polarised): 2.5 min on 16 vCPUs (AMD EPYC)."]}}